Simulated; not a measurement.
{"defect": "a vacancy of O", "place": "2.1 Å into the orthorhombic Hf₀.₅Zr₀.₅O₂ from interface 2, orthorhombic Hf₀.₅Zr₀.₅O₂(100) over amorphous Al₂O₃", "stack": "orthorhombic Hf₀.₅Zr₀.₅O₂(100) on amorphous Al₂O₃", "series": ["the O vacancy in a stack of orthorhombic Hf₀.₅Zr₀.₅O₂(100) on amorphous Al₂O₃, by its depth at interface 2, orthorhombic Hf₀.₅Zr₀.₅O₂(100) over amorphous Al₂O₃"], "model": "The clean cell has 285 atoms and is 11.3 × 11.3 Å in the plane. It repeats 13 Å of orthorhombic Hf₀.₅Zr₀.₅O₂ and 11 Å of amorphous Al₂O₃, with no vacuum. The periodic stack has 13 Å of orthorhombic Hf₀.₅Zr₀.₅O₂(100), at its own lattice, and 11 Å of amorphous Al₂O₃, with two abrupt interfaces and no hydrogen. The crystal's longest axis is normal to the interfaces, so it is polarised along them, and not across them. The glass was melted and quenched between the crystal's faces, with springs to keep the crystal whole, on the learned potential NEP89, and then annealed on the learned potential PET-MAD, while a restraint kept the layers from polarising along the normal. This one was chosen from 8 that r²SCAN relaxed, by their energies, gaps, built-in fields and odd coordinations. It was made with Hf, of which Zr then replaced half, in an ordered pattern. r²SCAN aged it by keeping whichever of 322 local disturbances lowered it, and relaxed its atoms and its period. The disorder of so small a cell leaves a built-in field of about 0.3 V/nm in the orthorhombic Hf₀.₅Zr₀.₅O₂, in r²SCAN. It is one model of many possible local structures.", "method": "Plane-wave PAW DFT in our DFT code, with waves that fade out about a cutoff of 510 eV and end at 561, the one k-point (¼, ¼, ¼) and 0.01 eV of Gaussian smearing. The meta-GGA r²SCAN and the screened hybrid HSE06 each relaxed all the atoms, at a fixed lattice. The learned potential PET-MAD, which knows no charge, relaxed 34 starts near this site and proposed 4 forms. Rough neutral single points, and then the relaxed states' orbitals, suggested which charges could be stable with the Fermi level between about 0.0 and 5.8 eV on HSE06's scale below. No charge past ±4 was tried, nor past ±2 in a cell that differs from the clean one only by an O atom or an added H. r²SCAN relaxed the likeliest forms, and some that were built by rule, with the charge +2, +1, 0, −1 or −2. In each charge that it held, it also relaxed any new form among the lowest two that another learned potential found from those forms and 32 or more distortions. That search had two rounds, whose starts and forms are counted together, repeats included. The second had more and other distortions, and handed up to twice as many forms to r²SCAN. HSE06 relaxed the lowest of them and further starts, with the charge +2, +1, 0, −1 or −2. Each charge's lowest state was then solved again, in every functional, with a free spin and a search for lower electronic states. A charge counts only if it stays at the defect. Its periodic images are removed by this study's own solution of Komsa and Pasquarello's model, with a Gaussian charge and a fitted dipole between layers of calculated permittivity, lined up at the far atoms. As a check, HSE06 relaxed each state again in a cell of twice the area, without that search. A layer's band edges are calculated apart, in the same functional on a k-mesh, and lined up by the potential at its inner atoms. They are the bulk material's, and lack a thin layer's confinement, though a monolayer's are those of the lone sheet. A crystal's have r²SCAN's shift from spin–orbit coupling, which nothing else has, and a glass's lie in the tails of its bands. No energy has vibrations or temperature.", "known_errors": "Against 10 measured levels of dangling bonds at Si and SiC under SiO₂, HSE06 was 0.58 eV off on average (28% of the gap). That failed our check, as it did no better between like cases than predicting no change. On Si its +1/0 levels were on average 0.31 eV too low (28%), and its 0/−1 levels 0.13 eV too high (12%). On SiC those of a C adatom over a second-layer C, which may not be the measured centre, were 2.01 eV too high (62%). Against 46 measured levels of main-group defects in bulk crystals, placed in the middle of such stacks' channels, HSE06 gave a value for 43, and was 0.13 eV off on average (7% of the gap). That missed our marks, but beat predicting no change between like cases. Against 24 measured levels of transition metals placed likewise, HSE06 was 0.18 eV off on average (13% of the gap). That passed our check. Against 9 measured levels in insulators, which are less surely assigned, HSE06 gave a value for 7, and was 0.54 eV off on average (8% of the insulator's calculated gap), mostly too low. That missed our marks, but beat predicting no change between like cases. Against 36 measured valence offsets at insulators, HSE06 was 0.73 eV off on average (36% of their size), mostly too low. That missed our marks, but beat predicting no change between like cases. HSE06's isotropic hyperfine couplings were a median of 22% from 9 measured ones. That missed our marks, but beat predicting no change between like cases. A 4×4 k-mesh moved r²SCAN's formation energies of seven defects by up to 0.03 eV (about 1%) in a stack on Si that is 12 Å wide, and a Si vacancy's by 0.18 eV (about 5%) in one of 11 Å. The search for forms had one round unless the method says two, and it can miss a lower one, above all in a glass. After one round, a harder search put some charge over 0.1 eV lower in r²SCAN in 18 of 70 random defects, by 0.55 eV on average (19% of those formation energies) and up to 1.3. After two, a third round did so in 8 of 50 others, by 0.47 eV on average (23% of those formation energies) and up to 1.0. A state with fewer than two unpaired electrons had our DFT code's light search for lower electronic states, and its standard one lowered none of 180 such states. In 139 defects, VASP's r²SCAN levels on the same structures differed by 0.02 eV on average (0.8% of the first layer's HSE06 gap).", "notes": ["In HSE06 the valence band of amorphous Al₂O₃ reaches into the gap of orthorhombic Hf₀.₅Zr₀.₅O₂, to 0.52 eV, so a level or a Fermi level under that lies in that band."], "conventions": "Edges, levels and orbitals count from each functional's own valence edge of orthorhombic Hf₀.₅Zr₀.₅O₂, where that layer comes nearest to the defect. A formation energy has the Fermi level there, and exchanges atoms with O₂ molecules. Atoms keep their numbers in the clean stack. The near atoms' places count from the defect's centre, with z across the layers. Each is at its periodic image nearest that, so a bond may cross the cell's edge. An IAO charge is an atom's charge in our DFT code's intrinsic atomic orbitals. A distortion includes any shift of whole layers against each other, which so small a cell can exaggerate.", "the_site_in_the_clean_stack_in_HSE06": {"atoms": [{"atom": "O121", "bonds_angstrom": ["Zr 1.958", "Hf 2.134", "Zr 2.158"], "bond_angles_degrees": [107.5, 119.7, 132.0], "iao_charge": -0.75}], "distances_between_its_neighbours_angstrom": [3.46, 3.56, 3.74]}, "band_edges_eV": {"HSE06": {"orthorhombic Hf₀.₅Zr₀.₅O₂": {"valence": 0.0, "conduction": 5.57}, "amorphous Al₂O₃": {"valence": 0.52, "conduction": 5.95}}, "HISS": {"orthorhombic Hf₀.₅Zr₀.₅O₂": {"valence": 0.0, "conduction": 6.44}, "amorphous Al₂O₃": {"valence": 0.52, "conduction": 7.02}}, "TASK": {"orthorhombic Hf₀.₅Zr₀.₅O₂": {"valence": 0.0, "conduction": 5.2}, "amorphous Al₂O₃": {"valence": 0.61, "conduction": 6.72}}, "r²SCAN": {"orthorhombic Hf₀.₅Zr₀.₅O₂": {"valence": 0.0, "conduction": 4.45}, "amorphous Al₂O₃": {"valence": 0.59, "conduction": 4.96}}, "G₀W₀ from HSE06, in the bulk crystal, on HSE06's scale, with no like correction to the defect's levels": {"known_error": "G₀W₀'s edges aren't shown to be better than the hybrids'. It has no vertex terms or vibrations, its gap of Si is 1.41 eV, or 26% over the 1.12 measured at room temperature, and a start from r²SCAN made seven crystals' gaps 6 to 15% narrower.", "orthorhombic Hf₀.₅Zr₀.₅O₂": {"valence": -0.77, "conduction": 5.62}}}, "lowest held charges as the Fermi level rises through the gap of orthorhombic Hf₀.₅Zr₀.₅O₂": {"HSE06": ["+2", "+1", "0", "−2"], "HISS": ["+2", "+1", "0", "−2"], "TASK": ["+2", "+1", "0", "−2"], "r²SCAN": ["+2", "+1", "0", "−2"]}, "charge_transition_levels": [{"charges": "+2/+1", "eV": {"HSE06": 3.57, "HISS": 4.2, "TASK": 3.0, "r²SCAN": 2.72}, "against orthorhombic Hf₀.₅Zr₀.₅O₂": {"in the gap": ["HSE06", "HISS", "TASK", "r²SCAN"]}, "in_HSE06": {"both_charges_can_be_the_lowest": true, "mass_weighted_distortion_angstrom_root_u": 6.1, "note": "The two charges differ in their bonds, so the distortion and any relaxation energy include that rebonding, which may have a barrier.", "from the edges of orthorhombic Hf₀.₅Zr₀.₅O₂, eV": {"over_valence": 3.57, "under_conduction": 2.0}, "from the edges of amorphous Al₂O₃, eV": {"over_valence": 3.05, "under_conduction": 2.39}, "at the fixed atoms of charge +2": {"vertical_level_eV": 4.88, "relaxation_energy_eV": 1.32}, "at the fixed atoms of charge +1": {"vertical_level_eV": 2.1, "relaxation_energy_eV": 1.47}, "eV in a cell of twice the area": 3.47}}, {"charges": "+1/0", "eV": {"HSE06": 3.93, "HISS": 4.59, "TASK": 3.59, "r²SCAN": 3.19}, "against orthorhombic Hf₀.₅Zr₀.₅O₂": {"in the gap": ["HSE06", "HISS", "TASK", "r²SCAN"]}, "in_HSE06": {"both_charges_can_be_the_lowest": true, "mass_weighted_distortion_angstrom_root_u": 2.9, "from the edges of orthorhombic Hf₀.₅Zr₀.₅O₂, eV": {"over_valence": 3.93, "under_conduction": 1.63}, "from the edges of amorphous Al₂O₃, eV": {"over_valence": 3.41, "under_conduction": 2.02}, "at the fixed atoms of charge +1": {"vertical_level_eV": 4.9, "relaxation_energy_eV": 0.97}, "at the fixed atoms of charge 0": {"vertical_level_eV": 2.95, "relaxation_energy_eV": 0.98}, "eV in a cell of twice the area": 3.92}}, {"charges": "0/−1", "eV": {"HSE06": 5.14, "HISS": 5.91, "TASK": 4.75, "r²SCAN": 4.28}, "against orthorhombic Hf₀.₅Zr₀.₅O₂": {"in the gap": ["HSE06", "HISS", "TASK", "r²SCAN"]}, "in_HSE06": {"both_charges_can_be_the_lowest": false, "mass_weighted_distortion_angstrom_root_u": 2.6, "from the edges of orthorhombic Hf₀.₅Zr₀.₅O₂, eV": {"over_valence": 5.14, "under_conduction": 0.43}, "from the edges of amorphous Al₂O₃, eV": {"over_valence": 4.62, "under_conduction": 0.81}, "at the fixed atoms of charge −1": {"vertical_level_eV": 4.22, "relaxation_energy_eV": 0.92}, "eV in a cell of twice the area": 5.13}}, {"charges": "0/−2", "eV": {"HSE06": 5.09, "HISS": 5.86, "TASK": 4.73, "r²SCAN": 4.27}, "against orthorhombic Hf₀.₅Zr₀.₅O₂": {"in the gap": ["HSE06", "HISS", "TASK", "r²SCAN"]}, "in_HSE06": {"both_charges_can_be_the_lowest": true, "mass_weighted_distortion_angstrom_root_u": 6.6, "note": "The two charges differ in their bonds, so the distortion and any relaxation energy include that rebonding, which may have a barrier.", "from the edges of orthorhombic Hf₀.₅Zr₀.₅O₂, eV": {"over_valence": 5.09, "under_conduction": 0.47}, "from the edges of amorphous Al₂O₃, eV": {"over_valence": 4.58, "under_conduction": 0.86}, "eV in a cell of twice the area": 5.07}}, {"charges": "−1/−2", "eV": {"HSE06": 5.04, "HISS": 5.81, "TASK": 4.72, "r²SCAN": 4.26}, "against orthorhombic Hf₀.₅Zr₀.₅O₂": {"in the gap": ["HSE06", "HISS", "TASK", "r²SCAN"]}, "in_HSE06": {"both_charges_can_be_the_lowest": false, "mass_weighted_distortion_angstrom_root_u": 5.4, "note": "The two charges differ in their bonds, so the distortion and any relaxation energy include that rebonding, which may have a barrier.", "from the edges of orthorhombic Hf₀.₅Zr₀.₅O₂, eV": {"over_valence": 5.04, "under_conduction": 0.52}, "from the edges of amorphous Al₂O₃, eV": {"over_valence": 4.53, "under_conduction": 0.91}, "at the fixed atoms of charge −2": {"vertical_level_eV": 4.15, "relaxation_energy_eV": 0.9}, "eV in a cell of twice the area": 5.01}}], "U = E(q+1) + E(q−1) − 2E(q), in eV, by q": {"+1": {"HSE06": 0.37, "HISS": 0.38, "TASK": 0.59, "r²SCAN": 0.48}, "0": {"HSE06": 1.21, "HISS": 1.33, "TASK": 1.16, "r²SCAN": 1.09}, "−1": {"HSE06": -0.1, "HISS": -0.11, "TASK": -0.03, "r²SCAN": -0.01}}, "charge_states": [{"charge": "+2", "formation_energy_eV": {"HSE06": -1.36, "HISS": -2.23, "r²SCAN": 0.46}, "in_HSE06": {"net_spin_moment_mu_B": 0, "atoms": [{"atom": "Zr5", "bonds_angstrom": {"O136": 1.949, "O116": 1.999, "O213": 2.135, "O276": 2.232, "O135": 2.25, "O98": 2.313}, "iao_charge": 1.69, "iao_charge_in_the_clean_stack": 1.66}, {"atom": "Hf9", "bonds_angstrom": {"O142": 2.034, "O117": 2.064, "O144": 2.08, "O273": 2.088, "O93": 2.128, "O103": 2.153}, "iao_charge": 1.55, "iao_charge_in_the_clean_stack": 1.56}, {"atom": "Zr14", "bonds_angstrom": {"O89": 1.989, "O73": 2.008, "O103": 2.057, "O98": 2.095, "O67": 2.228, "O111": 2.322, "O52": 2.708}, "iao_charge": 1.58, "iao_charge_in_the_clean_stack": 1.61}, {"atom": "Al168", "bonds_angstrom": {"O279": 1.753, "O150": 1.77, "O208": 1.775, "O285": 1.791}, "bond_angles_degrees": [86.6, 105.3, 110.4, 111.5, 119.0, 124.3], "iao_charge": 1.33, "iao_charge_in_the_clean_stack": 1.3}, {"atom": "O276", "bonds_angstrom": {"Al164": 1.841, "Al166": 1.932, "Al156": 1.974, "Zr5": 2.232}, "bond_angles_degrees": [92.9, 95.6, 96.6, 99.3, 113.6, 147.3], "iao_charge": -0.84, "iao_charge_in_the_clean_stack": -0.88}], "distances_across_the_defect_angstrom": {"Hf9–Zr14": 3.81, "Zr5–Zr14": 3.95, "Zr5–Hf9": 4.21}, "new_bonds_angstrom": {"Zr5–O276": 2.23, "Zr14–O52": 2.71}, "broken_bonds_angstrom": {"Al168–O276": 2.79}, "largest_move_of_a_host_atom_angstrom": {"within 5 Å": 0.55, "beyond": 0.27}, "localised_orbitals": [{"eV": 4.64, "spin": "both", "filling": 0.0, "share_on_the_near_atoms": 0.83, "largest_shares": {"Zr5": 0.39, "Hf9": 0.08, "O213": 0.08, "O98": 0.07}}], "included_correction_for_periodic_images_eV": 0.15, "near_atoms_angstrom": {"O103": [1.95, -0.42, 0.69], "O98": [-1.15, -1.72, 0.74], "Hf9": [1.81, 1.24, -0.67], "Zr5": [-2.01, -0.49, -1.02], "Zr14": [0.52, -1.24, 1.92], "O213": [-0.66, 0.31, -2.46], "O89": [-0.51, 0.35, 2.51], "O93": [1.1, 2.35, 1.0], "O273": [0.28, 2.39, -1.49], "O144": [2.07, -0.4, -1.92], "O101": [-2.26, 1.69, 0.82], "Hf20": [-0.73, 2.36, 2.05], "O111": [1.22, -2.94, 0.49], "O136": [-1.77, -2.33, -1.61], "Zr3": [2.56, -2.24, -1.02], "O116": [-3.52, -0.64, 0.29], "O135": [-2.81, 1.53, -1.64], "O117": [3.58, 1.6, 0.35], "O67": [2.03, -0.51, 3.38], "Al164": [-1.32, -0.39, -3.96], "O142": [2.98, 2.23, -2.02], "O276": [-2.91, -0.62, -3.06], "O73": [0.92, -2.82, 3.09], "O52": [-1.53, -1.96, 3.54], "Al156": [-2.84, -2.58, -3.21], "Al166": [-4.0, 0.97, -3.02], "O208": [-3.52, -2.44, -4.96], "O279": [-4.97, 0.02, -4.36], "Al168": [-4.07, -0.87, -5.58], "O150": [-3.02, 0.33, -6.35], "O285": [-4.97, -1.8, -6.82]}}, "change of HSE06's formation energy in a cell of twice the area, eV": 0.11}, {"charge": "+1", "formation_energy_eV": {"HSE06": 2.21, "HISS": 1.98, "r²SCAN": 3.17}, "in_HSE06": {"net_spin_moment_mu_B": 1, "atoms": [{"atom": "Zr5", "bonds_angstrom": {"O136": 1.971, "O116": 2.05, "O213": 2.158, "O135": 2.24, "O98": 2.381, "O101": 2.544}, "iao_charge": 1.44, "iao_charge_in_the_clean_stack": 1.66}, {"atom": "Hf9", "bonds_angstrom": {"O142": 2.056, "O144": 2.079, "O273": 2.096, "O117": 2.113, "O93": 2.124, "O103": 2.174}, "iao_charge": 1.47, "iao_charge_in_the_clean_stack": 1.56}, {"atom": "Zr14", "bonds_angstrom": {"O89": 2.002, "O73": 2.033, "O103": 2.062, "O98": 2.092, "O67": 2.236, "O111": 2.293}, "iao_charge": 1.51, "iao_charge_in_the_clean_stack": 1.61}], "distances_across_the_defect_angstrom": {"Zr5–Zr14": 3.58, "Hf9–Zr14": 3.64, "Zr5–Hf9": 3.82}, "largest_move_of_a_host_atom_angstrom": {"within 5 Å": 0.29, "beyond": 0.11}, "hirshfeld_spins": {"Zr5": 0.43, "Hf9": 0.16, "Zr14": 0.14}, "hyperfine_couplings_MHz": [{"atom": "Zr5", "isotope": "Zr-91", "isotropic": -241.9, "principal_values": [-268.0, -232.1, -225.5]}, {"atom": "Hf9", "isotope": "Hf-177", "isotropic": 36.1, "principal_values": [29.4, 30.6, 48.3]}, {"atom": "O98", "isotope": "O-17", "isotropic": -11.7, "principal_values": [-19.7, -7.8, -7.7]}, {"atom": "O103", "isotope": "O-17", "isotropic": -10.1, "principal_values": [-17.9, -6.2, -6.1]}], "localised_orbitals": [{"eV": 2.53, "spin": "up", "filling": 1.0, "share_on_the_near_atoms": 0.92, "largest_shares": {"Zr5": 0.39, "Hf9": 0.11, "Zr14": 0.08, "O103": 0.06}}, {"eV": 4.66, "spin": "down", "filling": 0.0, "share_on_the_near_atoms": 0.87, "largest_shares": {"Zr5": 0.31, "Zr14": 0.12, "Hf9": 0.12, "O103": 0.06}}], "included_correction_for_periodic_images_eV": 0.05, "near_atoms_angstrom": {"Zr5": [-1.76, -0.31, -0.75], "Hf9": [1.75, 1.19, -0.64], "Zr14": [0.57, -1.21, 1.83], "O103": [2.13, -0.49, 0.69], "O98": [-1.18, -1.91, 0.92], "O89": [-0.54, 0.31, 2.52], "O213": [-0.74, 0.3, -2.56], "O93": [1.1, 2.33, 1.03], "O273": [0.24, 2.36, -1.49], "O144": [2.04, -0.42, -1.93], "O101": [-2.25, 1.64, 0.8], "O136": [-1.72, -2.11, -1.55], "Hf20": [-0.73, 2.34, 2.04], "O111": [1.21, -2.93, 0.46], "O116": [-3.46, -0.66, 0.34], "O135": [-2.79, 1.46, -1.65], "Zr3": [2.58, -2.23, -1.02], "O117": [3.56, 1.61, 0.37], "O67": [2.03, -0.49, 3.36], "O142": [2.94, 2.21, -1.98], "O73": [0.88, -2.79, 3.06]}}, "change of HSE06's formation energy in a cell of twice the area, eV": 0.02}, {"charge": "0", "formation_energy_eV": {"HSE06": 6.14, "HISS": 6.56, "r²SCAN": 6.36}, "in_HSE06": {"net_spin_moment_mu_B": 0, "atoms": [{"atom": "Zr5", "bonds_angstrom": {"O136": 1.985, "O116": 2.096, "O213": 2.161, "O135": 2.288, "O98": 2.452, "O101": 2.586}, "iao_charge": 1.31, "iao_charge_in_the_clean_stack": 1.66}, {"atom": "Hf9", "bonds_angstrom": {"O144": 2.09, "O273": 2.114, "O142": 2.122, "O93": 2.129, "O117": 2.167, "O103": 2.172}, "iao_charge": 1.4, "iao_charge_in_the_clean_stack": 1.56}, {"atom": "Zr14", "bonds_angstrom": {"O89": 2.007, "O103": 2.078, "O98": 2.095, "O73": 2.121, "O67": 2.288, "O111": 2.311}, "iao_charge": 1.4, "iao_charge_in_the_clean_stack": 1.61}], "distances_across_the_defect_angstrom": {"Zr5–Zr14": 3.4, "Hf9–Zr14": 3.44, "Zr5–Hf9": 3.65}, "largest_move_of_a_host_atom_angstrom": {"within 5 Å": 0.17, "beyond": 0.05}, "localised_orbitals": [{"eV": 3.28, "spin": "both", "filling": 1.0, "share_on_the_near_atoms": 0.91, "largest_shares": {"Zr5": 0.33, "Zr14": 0.16, "Hf9": 0.15}}, {"eV": 5.63, "spin": "both", "filling": 0.0, "share_on_the_near_atoms": 0.58, "largest_shares": {"Zr14": 0.14, "Zr5": 0.12, "Zr3": 0.05, "Hf10": 0.04}}], "included_correction_for_periodic_images_eV": 0.0, "near_atoms_angstrom": {"Zr5": [-1.68, -0.31, -0.72], "Hf9": [1.68, 1.13, -0.6], "Zr14": [0.54, -1.14, 1.72], "O103": [2.23, -0.54, 0.68], "O98": [-1.2, -2.02, 0.97], "O89": [-0.59, 0.29, 2.56], "O213": [-0.74, 0.31, -2.57], "O93": [1.1, 2.35, 1.05], "O273": [0.23, 2.37, -1.51], "O144": [2.06, -0.43, -1.94], "O101": [-2.29, 1.68, 0.81], "O136": [-1.7, -2.11, -1.54], "Hf20": [-0.74, 2.31, 2.03], "O111": [1.23, -2.95, 0.45], "O116": [-3.42, -0.67, 0.38], "O135": [-2.78, 1.47, -1.64], "Zr3": [2.58, -2.22, -1.01], "O117": [3.53, 1.62, 0.4], "O67": [2.02, -0.46, 3.33], "O142": [2.92, 2.18, -1.96], "O73": [0.86, -2.77, 3.05]}}, "change of HSE06's formation energy in a cell of twice the area, eV": 0.0}, {"charge": "−1", "formation_energy_eV": {"HSE06": 11.28, "HISS": 12.48, "r²SCAN": 10.64}, "in_HSE06": {"net_spin_moment_mu_B": 1, "atoms": [{"atom": "Zr5", "bonds_angstrom": {"O136": 2.021, "O116": 2.119, "O213": 2.165, "O135": 2.35, "O98": 2.461, "O101": 2.622}, "iao_charge": 1.24, "iao_charge_in_the_clean_stack": 1.66}, {"atom": "Hf9", "bonds_angstrom": {"O144": 2.093, "O273": 2.114, "O93": 2.135, "O142": 2.137, "O117": 2.171, "O103": 2.182}, "iao_charge": 1.38, "iao_charge_in_the_clean_stack": 1.56}, {"atom": "Zr14", "bonds_angstrom": {"O89": 2.071, "O98": 2.081, "O103": 2.091, "O73": 2.207, "O111": 2.301, "O67": 2.376}, "iao_charge": 1.24, "iao_charge_in_the_clean_stack": 1.61}], "distances_across_the_defect_angstrom": {"Zr5–Zr14": 3.26, "Hf9–Zr14": 3.37, "Zr5–Hf9": 3.6}, "largest_move_of_a_host_atom_angstrom": {"within 5 Å": 0.19, "beyond": 0.05}, "hirshfeld_spins": {"Zr14": 0.27, "Zr5": 0.2, "Hf10": 0.1, "Zr3": 0.06}, "hyperfine_couplings_MHz": [{"atom": "Zr14", "isotope": "Zr-91", "isotropic": 31.8, "principal_values": [19.9, 30.7, 44.8]}, {"atom": "Zr5", "isotope": "Zr-91", "isotropic": 28.0, "principal_values": [15.0, 28.6, 40.5]}, {"atom": "Hf10", "isotope": "Hf-177", "isotropic": -12.3, "principal_values": [-15.5, -13.7, -7.6]}, {"atom": "O111", "isotope": "O-17", "isotropic": -3.4, "principal_values": [-11.8, 0.6, 0.8]}], "localised_orbitals": [{"eV": 3.16, "spin": "up", "filling": 1.0, "share_on_the_near_atoms": 0.9, "largest_shares": {"Zr5": 0.3, "Zr14": 0.19, "Hf9": 0.14}}, {"eV": 3.4, "spin": "down", "filling": 1.0, "share_on_the_near_atoms": 0.91, "largest_shares": {"Zr5": 0.32, "Zr14": 0.18, "Hf9": 0.16}}, {"eV": 4.55, "spin": "up", "filling": 1.0, "share_on_the_near_atoms": 0.8, "largest_shares": {"Zr14": 0.22, "Zr5": 0.19, "Hf10": 0.06, "O111": 0.05}}, {"eV": 5.67, "spin": "down", "filling": 0.0, "share_on_the_near_atoms": 0.52, "largest_shares": {"Zr14": 0.12, "Zr5": 0.11, "Zr3": 0.05, "Hf10": 0.05}}], "included_correction_for_periodic_images_eV": 0.05, "near_atoms_angstrom": {"Zr5": [-1.63, -0.33, -0.7], "Zr14": [0.53, -1.15, 1.61], "Hf9": [1.66, 1.14, -0.59], "O103": [2.28, -0.55, 0.63], "O98": [-1.22, -2.08, 0.98], "O213": [-0.73, 0.31, -2.56], "O89": [-0.62, 0.25, 2.61], "O93": [1.11, 2.4, 1.04], "O273": [0.24, 2.4, -1.53], "O144": [2.05, -0.39, -1.96], "O101": [-2.33, 1.7, 0.82], "Hf20": [-0.73, 2.23, 2.0], "O136": [-1.73, -2.15, -1.56], "O111": [1.28, -3.02, 0.49], "Zr3": [2.55, -2.18, -1.0], "O116": [-3.41, -0.67, 0.39], "O135": [-2.78, 1.49, -1.65], "O117": [3.53, 1.63, 0.41], "O67": [2.03, -0.45, 3.31], "O142": [2.92, 2.19, -1.96], "O73": [0.85, -2.77, 3.07]}}, "change of HSE06's formation energy in a cell of twice the area, eV": -0.01}, {"charge": "−2", "formation_energy_eV": {"HSE06": 16.32, "HISS": 18.28, "r²SCAN": 14.9}, "in_HSE06": {"net_spin_moment_mu_B": 0, "atoms": [{"atom": "Zr5", "bonds_angstrom": {"O136": 1.979, "O116": 2.101, "O213": 2.176, "O135": 2.337, "O98": 2.37, "O101": 2.644}, "iao_charge": 1.33, "iao_charge_in_the_clean_stack": 1.66}, {"atom": "Hf9", "bonds_angstrom": {"O144": 2.126, "O273": 2.139, "O117": 2.179, "O103": 2.219, "O93": 2.253, "O142": 2.268}, "iao_charge": 1.2, "iao_charge_in_the_clean_stack": 1.56}, {"atom": "Zr14", "bonds_angstrom": {"O89": 2.051, "O98": 2.129, "O103": 2.151, "O73": 2.269, "O67": 2.337, "O111": 2.35}, "iao_charge": 1.09, "iao_charge_in_the_clean_stack": 1.61}], "distances_across_the_defect_angstrom": {"Hf9–Zr14": 3.14, "Zr5–Zr14": 3.28, "Zr5–Hf9": 3.55}, "new_bonds_angstrom": {"Zr4–O93": 2.31}, "largest_move_of_a_host_atom_angstrom": {"within 5 Å": 0.51, "beyond": 0.16}, "localised_orbitals": [{"eV": 3.04, "spin": "both", "filling": 1.0, "share_on_the_near_atoms": 0.9, "largest_shares": {"Zr5": 0.24, "Hf9": 0.2, "Zr14": 0.19, "Hf20": 0.08}}, {"eV": 4.4, "spin": "both", "filling": 1.0, "share_on_the_near_atoms": 0.82, "largest_shares": {"Zr14": 0.24, "Hf9": 0.14, "Hf20": 0.1, "Zr5": 0.08}}], "included_correction_for_periodic_images_eV": 0.18, "near_atoms_angstrom": {"Zr5": [-1.65, -0.36, -0.71], "Hf9": [1.58, 1.08, -0.48], "Zr14": [0.57, -1.05, 1.6], "O98": [-1.21, -2.0, 0.94], "O103": [2.43, -0.69, 0.57], "O213": [-0.75, 0.28, -2.59], "O89": [-0.75, 0.15, 2.61], "O273": [0.18, 2.32, -1.52], "O144": [2.05, -0.37, -1.97], "Hf20": [-0.62, 2.08, 1.93], "O101": [-2.3, 1.7, 0.8], "O93": [1.05, 2.82, 0.84], "O136": [-1.7, -2.15, -1.57], "O111": [1.25, -3.0, 0.47], "Zr3": [2.55, -2.16, -1.01], "O116": [-3.43, -0.65, 0.38], "O135": [-2.79, 1.45, -1.66], "O117": [3.45, 1.66, 0.48], "O67": [2.04, -0.44, 3.32], "O142": [2.92, 2.22, -1.91], "O73": [0.86, -2.74, 3.09]}}, "change of HSE06's formation energy in a cell of twice the area, eV": -0.04}], "agreement_of_the_functionals": {"formation_energies_of_one_sign": "4 of 5"}, "run_times": ["r²SCAN relaxation in our DFT code, 12 runs (284 to 285 atoms): 139 to 1,299 s each on 16 vCPUs (AMD EPYC, AMD EPYC 9755, Intel Xeon).", "search of the defect's forms with the learned potential PET-MAD, 2 runs (284 atoms): 198 to 375 s each on 16 vCPUs (AMD EPYC).", "r²SCAN single point with a search for lower states in our DFT code, 6 runs (284 to 285 atoms): 313 to 798 s each on 16 vCPUs (AMD EPYC, Intel Xeon).", "r²SCAN rough single points on the proposed forms in our DFT code, 2 runs (284 atoms): 110 to 137 s each on 16 vCPUs (Intel Xeon, Intel Xeon 6975P-C).", "relaxations with a learned potential, and not DFT, 10 runs (284 atoms): 7 to 18 s each on one shared H100.", "HSE06 relaxation in our DFT code, 4 runs (284 to 285 atoms): 685 to 1,149 s each on 16 vCPUs (AMD EPYC, Intel Xeon, Intel Xeon 6975P-C).", "HSE06 single point with a search for lower states in our DFT code (285 atoms): 51 s on one H200.", "HSE06 relaxation in our DFT code, 2 runs (284 atoms): 784 to 1,152 s each on 32 vCPUs (AMD EPYC, Intel Xeon).", "HSE06 single point with a search for lower states in our DFT code, 11 runs (284 atoms): 1,013 to 4,208 s each on 32 vCPUs (AMD EPYC, AMD EPYC 9755, Intel Xeon).", "HISS single point with a search for lower states in our DFT code, 5 runs (284 atoms): 1,520 to 4,006 s each on 32 vCPUs (AMD EPYC, Intel Xeon).", "HISS single point with a search for lower states in our DFT code (285 atoms): 72 s on one H200.", "TASK single point with a search for lower states in our DFT code, 6 runs (284 to 285 atoms): 287 to 712 s each on 16 vCPUs (AMD EPYC, Intel Xeon).", "HSE06 relaxation in our DFT code, 6 runs (569 to 570 atoms): 32 to 126 s each on one H100."]}